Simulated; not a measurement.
{"material": "amorphous SiO₂/largely crystalline HfO₂ with an oxide layer of Ca, at 3.6×10¹⁴ cations/cm²", "family": "thinner and thicker dipole layers between amorphous silica and largely crystalline hafnia", "design": {"dopant": "Ca", "codopant": null, "share": 50, "cations": 4}, "added_cations_1e14_per_cm2": {"Ca": 3.63}, "method": "Learned potentials made this structure. NEP89 quenched the two films, and PET-MAD relaxed them, and then, with every mass set to 25 u, melted the middle of the stack at 5000 K, held it at 3200 K for 4.5 ps, cooled it to 1400 K in 9 ps and then to 100 K, and relaxed it. r²SCAN at 500 eV (PAW, Γ point, dipole correction) then relaxed it for up to 12 steps, towards 0.12 eV/Å. Atoms tagged 0 stayed where the potentials put them, and those tagged 2 moved as one body. The undoped stacks' and crystalline oxides' values were calculated beforehand in the DFT code, with the same PAW files. A threshold shift is the vacuum step of a blank, which is the same stack with a layer of HfO₂, less this stack's. The blank's layer has as many cations as this one. What HSE06 adds to the blank is taken from a blank with eight. No cell was tested for whether bonds still join the silica to the hafnia.", "check_against_measurements": "At this dose the method failed its check. With La, Al and Y, mean shifts from the blank were 0.165 V off, where predicting no shift gives 0.166, though the three came out in the measured order. From the stack with no layer, which wasn't the check's zero, they were 0.05 V off. The measured values were interpolated or scaled from other doses, and the other elements and quantities are unchecked at this one. No measured shift was compared for Ca.", "limits": "There is no silicon channel, gate metal or fixed charge, and the layer was put at the interface by hand. The potentials have no explicit long-range electrostatics. PET-MAD's energies favour large dipoles more than r²SCAN's do, so it probably exaggerates differences between layers. The slab's free faces can set its gap. The melt's height is fixed by an assumed volume for each oxide, which the added thickness mostly repeats.", "note": "This is one small glass. Its step scatters from glass to glass by 0.6 to 1.2 V, depending on the layer, so only the mean of many is a prediction. A state's shares are as the DFT code divides it among the atoms, and another division would give other shares.", "zero_of_the_shifts": "The blank only adds HfO₂ to HfO₂, which should shift nothing, yet its vacuum step lies 0.21 ± 0.05 V from that of the stack with no layer, for an unknown cause. So the zero of these shifts is unsure by about that much, and those from the blank were mostly more negative than the measured ones.", "threshold_shift_of_all_cells_V": {"mean": -0.455, "standard_error": 0.08, "cells": 128, "mean_from_the_stack_with_no_layer": -0.241}, "r2SCAN": {"vacuum_step_hafnia_less_silica_eV": -1.337, "slab_gap_eV": 3.459, "highest_filled_state_shares": {"O": 0.94, "Si": 0.0, "Hf": 0.05, "Ca": 0.0}, "lowest_empty_state_shares": {"O": 0.39, "Si": 0.0, "Hf": 0.6, "Ca": 0.0}, "threshold_shift_V": -0.085, "largest_force_left_eV_per_angstrom": 0.088, "dopants": {"Ca": {"effective_coordination_number": 5.32, "oxygen_bond_angstrom": 2.367, "share_of_its_oxygens_on_Si": 0.71, "share_of_its_oxygens_on_Hf": 0.52}}, "Si_O_Si_bridges": 42, "oxygens_on_one_Si": 12, "O_O_bonds": 0}, "HSE06_on_that_structure": {"vacuum_step_hafnia_less_silica_eV": -1.456, "slab_gap_eV": 4.512}, "structure_from_the_learned_potentials": {"cell_angstrom": [10.5, 10.5, 28.0], "elements": "O Si Si Si O O O Si O O O O O O O Si O O Si Si O O Si O O Si O O Si O Si O Si O Si O O O Si O O O O O Si Si O O O Si O O O O Si O O Si O O O O O Si O Si O Si Si Si O O O O Hf O O O Hf Hf O Hf O Hf Hf O O Hf O O O O Hf O O O O Hf Hf O O O Hf O O Hf O O O O Hf O Hf Hf O O Hf Hf Hf O O O O O O O O O Hf O O Hf Hf Hf Hf O O O O Hf O O O O Ca Ca Ca Ca O O O O", "tags": "00010101100101010011101101110001011110000001000010010101011110101100010112121211111222221212111212222222112122211212121121221211112122121122211111111111", "positions_angstrom": [[7.743, 0.365, 5.819], [9.655, 6.299, 8.438], [7.18, 1.645, 6.694], [8.968, 6.358, 11.402], [1.966, 5.513, 6.021], [2.414, 3.325, 9.933], [10.245, 7.582, 7.653], [2.035, 9.557, 10.58], [2.316, 0.7, 10.938], [6.762, 8.245, 5.625], [7.498, 1.3, 8.272], [6.201, 2.726, 13.559], [8.402, 5.485, 7.788], [6.02, 9.109, 12.214], [0.429, 5.288, 8.36], [9.288, 8.246, 13.784], [3.124, 0.401, 7.046], [3.268, 7.054, 7.784], [3.485, 9.595, 15.189], [2.072, 4.939, 13.057], [7.996, 4.04, 15.001], [9.973, 4.476, 6.068], [3.692, 6.926, 11.284], [4.544, 7.026, 12.71], [5.882, 6.712, 7.612], [9.913, 3.435, 12.029], [7.585, 7.243, 11.351], [7.442, 9.884, 10.299], [1.796, 0.036, 7.916], [5.55, 1.588, 6.495], [4.544, 6.226, 8.37], [2.813, 8.119, 15.294], [3.195, 3.532, 8.462], [9.562, 6.736, 9.966], [7.684, 2.627, 14.113], [8.459, 7.426, 14.955], [9.014, 4.727, 11.499], [1.057, 1.199, 8.81], [6.973, 10.341, 8.821], [4.412, 6.795, 5.486], [4.245, 4.676, 7.988], [9.366, 8.758, 5.634], [4.045, 2.17, 8.571], [2.475, 5.908, 11.723], [7.913, 9.271, 6.214], [8.308, 4.665, 6.39], [7.144, 5.593, 5.587], [2.264, 9.379, 8.961], [0.75, 9.075, 11.328], [2.872, 6.86, 6.206], [5.365, 10.351, 8.463], [4.534, 6.416, 9.996], [7.734, 9.245, 7.863], [3.205, 8.466, 11.139], [6.051, 6.814, 6.0], [0.148, 2.479, 10.946], [7.751, 3.126, 6.364], [7.463, 8.876, 11.575], [7.816, 1.384, 15.153], [4.463, 9.738, 16.432], [8.934, 2.614, 13.007], [1.903, 3.441, 7.45], [9.718, 6.891, 12.778], [0.908, 4.65, 6.927], [0.646, 4.119, 12.877], [5.26, 8.381, 13.401], [0.64, 10.018, 6.945], [0.274, 8.526, 6.453], [4.538, 0.976, 7.613], [1.512, 1.947, 10.195], [1.712, 7.989, 5.816], [8.504, 9.235, 12.763], [8.691, 0.596, 18.98], [2.159, 5.939, 20.693], [9.959, 2.187, 18.432], [10.132, 2.444, 20.487], [0.088, 8.776, 14.457], [2.16, 9.439, 20.696], [4.638, 2.425, 18.35], [4.67, 5.966, 18.388], [6.878, 9.463, 17.056], [9.879, 6.164, 18.406], [5.836, 5.883, 16.616], [3.626, 9.438, 22.094], [6.29, 0.695, 20.992], [7.405, 2.446, 20.694], [4.878, 5.944, 20.509], [6.29, 7.693, 20.992], [2.626, 0.467, 15.148], [4.921, 0.692, 22.466], [3.406, 4.184, 18.817], [7.736, 4.195, 22.51], [10.026, 9.624, 18.315], [5.994, 4.264, 18.749], [0.482, 4.231, 18.836], [7.403, 9.444, 20.697], [3.582, 7.833, 18.326], [3.626, 2.438, 22.094], [8.882, 2.443, 22.074], [10.175, 7.693, 22.441], [7.734, 0.696, 22.509], [10.131, 5.942, 20.486], [3.625, 5.938, 22.091], [4.877, 9.444, 20.51], [1.318, 9.463, 17.128], [2.012, 0.915, 17.046], [2.478, 7.688, 22.51], [0.893, 0.744, 18.892], [2.478, 4.188, 22.509], [4.921, 7.69, 22.467], [1.046, 0.688, 20.974], [0.799, 2.582, 16.9], [2.018, 7.583, 17.107], [1.046, 4.188, 20.972], [3.316, 4.086, 13.593], [2.477, 0.688, 22.514], [7.043, 4.15, 16.81], [8.882, 5.942, 22.074], [2.011, 4.202, 17.395], [9.646, 0.498, 16.866], [10.176, 4.19, 22.442], [0.665, 5.915, 16.856], [10.173, 0.693, 22.442], [4.921, 4.192, 22.468], [6.066, 7.596, 18.722], [4.878, 2.445, 20.511], [6.037, 0.775, 18.79], [8.928, 7.96, 17.866], [5.053, 9.483, 18.3], [0.775, 7.629, 18.851], [2.16, 2.437, 20.696], [7.256, 7.527, 16.562], [1.045, 7.689, 20.972], [8.882, 9.442, 22.074], [7.591, 0.892, 17.074], [7.405, 5.944, 20.695], [3.276, 2.703, 16.722], [8.297, 2.897, 17.693], [7.736, 7.693, 22.508], [6.29, 4.194, 20.992], [10.131, 9.443, 20.487], [5.895, 2.431, 16.731], [3.532, 0.691, 18.374], [8.352, 5.675, 17.204], [1.607, 8.074, 13.134], [4.277, 2.205, 14.382], [4.207, 5.986, 14.821], [9.92, 5.487, 14.822], [1.683, 5.987, 14.214], [3.215, 5.786, 16.85], [4.153, 9.547, 13.714], [5.852, 7.79, 14.764]]}, "structure_after_r2SCAN": {"cell_angstrom": [10.5, 10.5, 28.0], "elements": "O Si Si Si O O O Si O O O O O O O Si O O Si Si O O Si O O Si O O Si O Si O Si O Si O O O Si O O O O O Si Si O O O Si O O O O Si O O Si O O O O O Si O Si O Si Si Si O O O O Hf O O O Hf Hf O Hf O Hf Hf O O Hf O O O O Hf O O O O Hf Hf O O O Hf O O Hf O O O O Hf O Hf Hf O O Hf Hf Hf O O O O O O O O O Hf O O Hf Hf Hf Hf O O O O Hf O O O O Ca Ca Ca Ca O O O O", "tags": "00010101100101010011101101110001011110000001000010010101011110101100010112121211111222221212111212222222112122211212121121221211112122121122211111111111", "positions_angstrom": [[7.743, 0.365, 5.819], [9.655, 6.299, 8.438], [7.18, 1.645, 6.694], [8.929, 6.43, 11.383], [1.966, 5.513, 6.021], [2.41, 3.344, 9.926], [10.245, 7.582, 7.653], [1.994, 9.618, 10.564], [2.28, 0.744, 10.938], [6.762, 8.245, 5.625], [7.498, 1.3, 8.272], [6.193, 3.018, 13.364], [8.402, 5.485, 7.788], [5.99, 9.237, 12.136], [0.429, 5.288, 8.36], [9.219, 8.332, 13.774], [3.124, 0.401, 7.046], [3.268, 7.054, 7.784], [3.353, 9.906, 15.013], [2.062, 5.038, 13.021], [7.943, 4.231, 14.934], [9.973, 4.476, 6.068], [3.678, 7.032, 11.264], [4.509, 7.206, 12.696], [5.882, 6.712, 7.612], [9.914, 3.518, 11.985], [7.549, 7.317, 11.349], [7.485, 9.934, 10.284], [1.796, 0.036, 7.916], [5.55, 1.588, 6.495], [4.544, 6.226, 8.37], [2.718, 8.41, 15.124], [3.195, 3.532, 8.462], [9.529, 6.784, 9.946], [7.626, 2.841, 14.01], [8.334, 7.539, 14.895], [9.0, 4.806, 11.472], [1.057, 1.199, 8.81], [6.973, 10.341, 8.821], [4.412, 6.795, 5.486], [4.245, 4.676, 7.988], [9.366, 8.758, 5.634], [4.045, 2.17, 8.571], [2.457, 6.021, 11.7], [7.913, 9.271, 6.214], [8.308, 4.665, 6.39], [7.144, 5.593, 5.587], [2.264, 9.379, 8.961], [0.683, 9.131, 11.263], [2.872, 6.86, 6.206], [5.365, 10.351, 8.463], [4.529, 6.483, 9.992], [7.734, 9.245, 7.863], [3.169, 8.559, 11.138], [6.051, 6.814, 6.0], [0.114, 2.538, 10.899], [7.751, 3.126, 6.364], [7.445, 8.95, 11.562], [7.639, 1.58, 15.036], [4.286, 10.103, 16.29], [8.944, 2.742, 13.001], [1.903, 3.441, 7.45], [9.673, 6.986, 12.755], [0.908, 4.65, 6.927], [0.667, 4.204, 12.794], [5.179, 8.612, 13.344], [0.64, 10.018, 6.945], [0.274, 8.526, 6.453], [4.538, 0.976, 7.613], [1.486, 1.981, 10.183], [1.712, 7.989, 5.816], [8.469, 9.335, 12.75], [8.608, 0.89, 18.855], [2.057, 6.276, 20.555], [9.857, 2.507, 18.292], [10.03, 2.781, 20.348], [0.033, 8.806, 14.466], [2.058, 9.777, 20.558], [4.526, 2.746, 18.222], [4.557, 6.287, 18.262], [6.72, 9.762, 16.943], [9.786, 6.498, 18.28], [5.723, 6.156, 16.51], [3.523, 9.775, 21.955], [6.188, 1.032, 20.853], [7.303, 2.784, 20.556], [4.775, 6.282, 20.371], [6.188, 8.03, 20.854], [2.481, 0.768, 14.958], [4.818, 1.029, 22.328], [3.294, 4.504, 18.691], [7.634, 4.532, 22.372], [9.948, 9.941, 18.184], [5.885, 4.566, 18.628], [0.386, 4.556, 18.701], [7.3, 9.782, 20.558], [3.476, 8.167, 18.159], [3.523, 2.775, 21.955], [8.78, 2.781, 21.936], [10.072, 8.031, 22.303], [7.632, 1.033, 22.371], [10.029, 6.28, 20.348], [3.522, 6.276, 21.953], [4.775, 9.781, 20.372], [1.226, 9.793, 16.982], [1.914, 1.237, 16.878], [2.375, 8.025, 22.372], [0.807, 1.084, 18.745], [2.375, 4.526, 22.371], [4.819, 8.027, 22.329], [0.944, 1.026, 20.836], [0.684, 2.912, 16.745], [1.899, 7.908, 16.935], [0.943, 4.526, 20.834], [3.34, 4.249, 13.554], [2.375, 1.025, 22.376], [6.945, 4.438, 16.712], [8.78, 6.28, 21.936], [1.908, 4.519, 17.265], [9.544, 0.827, 16.736], [10.074, 4.527, 22.304], [0.551, 6.237, 16.73], [10.071, 1.03, 22.304], [4.819, 4.529, 22.33], [5.955, 7.902, 18.583], [4.776, 2.782, 20.372], [5.929, 1.115, 18.652], [8.833, 8.288, 17.714], [4.91, 9.818, 18.151], [0.68, 7.974, 18.71], [2.058, 2.774, 20.558], [7.126, 7.815, 16.491], [0.943, 8.027, 20.834], [8.779, 9.78, 21.936], [7.478, 1.176, 16.972], [7.302, 6.281, 20.557], [3.167, 3.006, 16.609], [8.157, 3.16, 17.595], [7.633, 8.03, 22.37], [6.188, 4.531, 20.854], [10.028, 9.78, 20.348], [5.756, 2.758, 16.569], [3.422, 1.011, 18.252], [8.226, 5.952, 17.176], [1.501, 8.118, 13.053], [4.351, 2.414, 14.323], [4.145, 6.186, 14.753], [9.857, 5.616, 14.769], [1.641, 6.072, 14.187], [3.102, 6.112, 16.745], [4.121, 9.837, 13.588], [5.762, 8.083, 14.732]]}, "run_times": ["melt and quench of 2 cells with the learned potential PET-MAD, 64 runs (152 atoms): 1,801 to 5,402 s each on 4 vCPUs (AMD EPYC, Intel Xeon).", "r²SCAN relaxation, 128 runs (152 atoms): 85 to 883 s each on 16 vCPUs (AMD EPYC, Intel Xeon).", "HSE06 single point, 4 runs (152 atoms): 352 to 643 s each on 16 vCPUs (AMD EPYC, Intel Xeon)."]}